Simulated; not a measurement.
{"formula": "PdAg12Au3", "space_group": "P4/mmm", "property": "optical response and colour of a metal", "method": {"name": "r²SCAN", "program": "dft", "known_error": "In our tests on 21 metals, its reflectance near 633 nm missed the measured one by 4 percentage points in the median, but by 19 to 28 in copper, TiN and AuAl₂, and in an earlier test by 38 in VN."}, "notes": ["The spectrum is that of independent particles, without local fields or spin–orbit coupling. The free electrons' damping isn't calculated, but taken as 0.1 eV. The transitions between bands are smeared by 0.1 eV, and their lifetimes, which would smooth peaks and dips, are left out.", "A reflectance is a flat surface's at normal incidence, and the colour is that of its mirror reflection in daylight. They and ε are means over polarisations. The film is free-standing and has that mean ε, and the sunlight is AM1.5G. The sphere is far smaller than the wavelength, and a value for a range is a mean over photon energy.", "r²SCAN puts the filled d bands of Ag too high, so any transitions from them begin too low, in a true metal by some tenths of an eV.", "The lowest plasmon is taken as the first energy at which ε₁ rises through zero with an ε₂ under 2, or under 5 if that zero is sharp."], "values": {"unscreened_plasma_energy_of_free_electrons_eV": 7.12, "polarisation_of_plasmon_and_onset": "none, as they are those of the mean ε", "lowest_plasmon_eV": null, "interband_onset_eV": null, "reflectance_percent": {"450 nm": 59, "550 nm": 81, "633 nm": 88, "650 nm": 89}, "permittivity_at_633_nm": {"ε1": -14, "ε2": 3.9}, "interband_ε2": {"0.5 eV": 76, "0.75 eV": 32, "1 eV": 12, "1.25 eV": 5.4, "1.5 eV": 3.2, "2 eV": 3.2, "3 eV": 4.1, "5 eV": 4.3}, "plasmonic_quality_−ε1/ε2_at_633_nm": 3.7, "colour_CIELAB": {"L*": 92, "a*": -3, "b*": 17, "C*": 18}, "sunlight_absorbed_by_an_opaque_piece_percent": 16, "daylight_through_a_10_nm_film_percent": 53, "width_of_hyperbolic_range_eV": 0.0, "absorption_of_a_small_sphere_in_water_um2_per_um3": {"400 to 700 nm": 40, "700 to 1350 nm": 0.91}, "mean_interband_ε2_from_800_to_2500_nm": 21}, "structure": {"cell": {"a": 4.095, "c": 16.343}, "sites": [["Pd", "1a", 0, 0, 0], ["Ag", "1c", 0.5, 0.5, 0], ["Ag", "1d", 0.5, 0.5, 0.5], ["Ag", "2h", 0.5, 0.5, 0.2478], ["Ag", "4i", 0, 0.5, 0.1217], ["Ag", "4i", 0, 0.5, 0.3739], ["Au", "1b", 0, 0, 0.5], ["Au", "2g", 0, 0, 0.2476]], "relaxed_in": "r²SCAN", "starting_structure": "a calculated one from the Alexandria database"}, "ground_state": {"method": "r²SCAN", "program": "dft", "energy_above_hull_meV_per_atom": 2, "magnetic_order": "none"}, "notes_on_the_results": {"notes": ["The mean ε₁ first rises through zero at 6.81 eV, but with an ε₂ of 2.6 that is too damped to count as a plasmon. With such a loss a zero counts only if its width is under a fifth of its energy, and this one's width is more than that energy. The mean ε has no plasmon up to 24 eV.", "Up to 8 eV, the mean ε₂ of the transitions between bands has a local peak of 5.2 at 3.5 eV. It is already over 1 at 0.3 eV, the lowest energy that is looked at, so no onset is given.", "Between 0.5 and 5 eV, a small sphere of it in water absorbs with its most prominent peak at 2.83 eV, where its cross-section for each volume is 84 μm² per μm³ and ε is −3.4 + 3.4i. The sphere's plasmon needs ε₁ near −3.5 and a small ε₂.", "From 6.70 eV to 6.84 eV, ε₁ is negative for one polarisation and positive for another. But to count as hyperbolic it has to be larger in size than ε₂ in both, and no such range is 0.05 eV wide. Within that stretch it comes nearest at 6.78 eV, where ε is −0.03 + 2.6i across c and 0.02 + 2.6i along c."]}, "run_times": {"this_property": ["r²SCAN single point with independent-particle optics (16 atoms, 256 k-points, 128-point k-mesh for the optics, 243 bands, k·p interpolation between the k-points): 7.0 min on 4 vCPUs (Intel Xeon)."]}}